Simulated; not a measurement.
{"formula": "Ga3Ge", "space_group": "P6_3/mmc", "property": "electric field gradients and quadrupole couplings", "method": {"name": "r²SCAN", "program": "dft", "known_error": "In our tests on 74 crystals, 83 quadrupole couplings of various elements lay typically 10% from the measured ones, and within 25% four times in five, though small ones can be far off."}, "caution": "Some of these results are doubtful; see the notes after them.", "values": {"sites": null}, "structure": {"cell": {"a": 5.846, "c": 4.908}, "sites": [["Ga", "6h", 0.8332, 0.6664, 0.25], ["Ge", "2c", "1/3", "2/3", 0.25]], "relaxed_in": "r²SCAN", "starting_structure": "a calculated one from the Alexandria database"}, "ground_state": {"method": "r²SCAN", "program": "dft", "energy_above_hull_meV_per_atom": 261, "magnetic_order": "none"}, "notes_on_the_results": {"notes": ["The gradients are for atoms at rest. Vzz is the tensor's principal value of largest size, in 10²¹ V/m², and η its asymmetry. C_Q is the size of eQVzz/h, for ⁶⁹Ga, which has spin 3/2 and Q = +171 mb (Stone, IAEA, INDC(NDS)-0833, 2021). None is given as a value, since a gradient at Ga didn't settle.", "The gradient at Ga didn't settle, since its Vzz of about +0.70 changes by 0.18 on a coarser mesh of k-points.", "Vzz at other sites: Ge −0.61. Vzz at Ge is unsure, since it changes much with the k-points.", "At another element's site that isn't called unsure, a coarser mesh of k-points may change the gradient by up to a quarter, or by 0.04 × 10²¹ V/m² where it is small.", "The remaining notes are on the crystal's structure and ground state.", "Another structure of this formula, one from the Materials Project in space group Pm-3m, lies 13 meV per atom below the crystal."]}, "run_times": {"this_property": ["r²SCAN single point with electric field gradients (8 atoms, 3,332 k-points): 5 s on 16 vCPUs (AMD EPYC).", "r²SCAN single point with electric field gradients (8 atoms, 1,573 k-points): 28 s on 4 vCPUs (Intel Xeon).", "Together these used 3.2 vCPU-minutes."]}}